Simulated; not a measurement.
{"formula": "Ca4Mg[B4O6(OH)6](CO3)2", "space_group": "C2/m", "property": "surface energy and band edges", "of": {"face": "(3 1 0)", "termination": "2 O, with H at 0.20 Å beneath it as cut"}, "method": {"name": "r²SCAN+rVV10 on a slab", "program": "dft"}, "notes": ["The cut breaks 14.7 Ca–O (2.37 to 2.55 Å) and 2.9 B–O (1.51 Å) bonds per nm², for the two new faces together.", "The slab is bare and stoichiometric. A learned potential (PET-OMat) chose its cut and starting positions, from which r²SCAN+rVV10 relaxed it, with its middle held.", "The remaining notes are on the crystal's structure and ground state.", "The gap in r²SCAN+rVV10 is typically 20 to 30% too narrow, by our tests."], "caution": "Some of these results are doubtful; see the notes after them.", "structure": {"cell": {"a": 17.286, "b": 8.53, "c": 4.447, "beta": 101.37}, "sites": [["Ca", "8j", 0.1569, 0.2332, 0.1442], ["Mg", "2a", 0, 0, 0], ["H", "4i", 0.2181, 0, 0.6795], ["H", "8j", 0.0073, 0.3968, 0.2105], ["B", "4h", 0, 0.2288, 0.5], ["B", "4i", 0.099, 0, 0.6141], ["C", "4i", 0.3101, 0, 0.2546], ["O", "4i", 0.1025, 0, 0.303], ["O", "4i", 0.1803, 0, 0.8139], ["O", "4i", 0.3532, 0, 0.0503], ["O", "8j", 0.0455, 0.3271, 0.3255], ["O", "8j", 0.0569, 0.138, 0.7189], ["O", "8j", 0.2128, 0.3679, 0.6491]], "relaxed_in": "r²SCAN+rVV10", "starting_structure": "a measured one from the Crystallography Open Database", "slab": {"atoms": 175, "thickness_A": 23.5, "surface_cell": {"a": 4.45, "b": 15.44, "gamma": 96.3}}}, "values": {"surface_energy_J_per_m2": null, "ionisation_energy_eV": null, "electron_affinity_eV": null}, "ground_state": {"method": "r²SCAN+rVV10", "program": "dft", "energy_above_hull_meV_per_atom": 32, "magnetic_order": "none"}, "notes_on_the_results": {"notes": ["More than 3.5 Å below the face, neighbouring atoms move 1.0 Å against each other as the slab relaxes, so it may no longer be a piece of this crystal. So its figures are unreliable, and none is given as a value."], "on_the_method": {"known_error": "None applies, since it gives no value."}}, "run_times": {"this_property": ["The learned potential PET-OMat, first guess at the structure, which DFT may not use (35 atoms): 10 s on 4 vCPUs (Intel Xeon).", "The learned potential PET-OMat, screening and relaxations of candidate slabs, 4 runs: from 2.8 min (at most 128 atoms, 1 face) to 15 min (at most 128 atoms, 10 faces) on 16 vCPUs (Intel Xeon), summing to 37 min.", "r²SCAN+rVV10 relaxation in a fixed cell, 6 runs (8 k-points, cell with vacuum): from 44 s (105 atoms, 6 steps) to 2.8 min (175 atoms, 10 steps) on 16 vCPUs (Intel Xeon), summing to 8.1 min.", "r²SCAN+rVV10 single point, 11 runs: from 6 s (35 atoms, 60 k-points) to 78 s (175 atoms, 10 k-points, cell with vacuum) on 16 vCPUs, summing to 4.6 min.", "r²SCAN+rVV10 single point with band energies, 4 runs: from 11 s (35 atoms, 30 k-points, bands at 1 k-point) to 4.9 min (175 atoms, 10 k-points, bands at 26 k-points, cell with vacuum) on 16 vCPUs, summing to 8.8 min.", "HSE06 single point, 3 runs: from 18 s (35 atoms, 30 k-points) to 2.3 min (70 atoms, 6 k-points, cell with vacuum) on 16 vCPUs (Intel Xeon), summing to 3.7 min.", "Together these used 17 vCPU-hours.", "These runs were for 3 cuts of its faces together."]}}